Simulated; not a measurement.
{"formula": "Lu2Sn2O7", "space_group": "Fd-3m", "property": "doping limits", "method": {"name": "r²SCAN supercells of the charged native defects, at one k-point, corrected for their size, and set against HSE06's band edges", "program": "VASP 6.6.1, with our DFT code for the band edges and the permittivity, and pydefect 0.10.1 for the correction", "known_error": "Where two crystals' limits differed by 0.75 eV or more, the one with the lower value had reached the higher measured carrier density in 26 of 26 p-type pairs, mostly against three oxides, and 36 of 47 n-type ones, and in wide gaps the limits can be too hopeful by 0.7 eV or more."}, "notes": ["The limits are from vacancies of Lu, Sn and O; interstitial Lu, Sn and O; the antisites O on Lu, O on Sn, Lu on O, Sn on O, Sn on Lu and Lu on Sn. Net charges are in brackets, with any spin. With its electrons paired, each is taken at its usual charges, or, if it has none, at growing charges of both signs, up to one that is too great for it, and beyond 4 only as far as its ions' full charges lead. Unpaired electrons are tried where one of those states has a level for them. A listed state needn't be the defect's stable one anywhere in the gap, and at a high charge may include carriers that the host traps beside it. The supercell has 88 atoms, and its images lie 10.3 Å apart. There, at one mean-value k-point, away from Γ, VASP relaxed 102 defect structures with PBEsol, and then, with r²SCAN, each defect's best at each charge that it held. A relaxation stops, often at its first step in the second functional, once it is predicted to gain under 4 meV more in the first or 8 meV in the second, and that gain is counted. One that runs out of steps may have up to 50 meV left. The size correction (after Kumagai and Oba) uses a static permittivity of 21.", "A limit is the Fermi level at which the first of these native defects costs nothing, and says nothing of whether a dopant dissolves or is shallow.", "The remaining notes are on the crystal's structure and ground state.", "The gap in r²SCAN is typically 20 to 30% too narrow, by our tests."], "caution": "Some of these results are doubtful; see the notes after them.", "structure": {"origin_choice": 2, "cell": {"a": 10.3}, "sites": [["Lu", "16c", 0, 0, 0], ["Sn", "16d", 0.5, 0.5, 0.5], ["O", "8a", 0.125, 0.125, 0.125], ["O", "48f", 0.4098, 0.125, 0.125]], "relaxed_in": "r²SCAN", "starting_structure": "a calculated one from the Materials Project"}, "values": {"host_band_gap_eV": 4.42, "p_type_limit_above_valence_band_eV": 1.07, "n_type_limit_below_conduction_band_eV": 0.35, "growth_for_these_limits": "the best for each doping"}, "ground_state": {"method": "r²SCAN", "program": "our DFT code", "energy_above_hull_meV_per_atom": 0, "magnetic_order": "none"}, "notes_on_the_results": {"notes": ["Aligned by the mean electrostatic potential, HSE06's valence-band top lies 0.72 eV below r²SCAN's, and its conduction-band bottom 0.21 eV above r²SCAN's, whose gap is 3.49 eV with the supercell's settings. These values leave out spin–orbit coupling, which narrows the ground state's gap by 0.02 eV. The chemical potentials are bounded by the crystal's competing phases, calculated in our DFT code with r²SCAN at 0 K, and by O₂ at 1000 K and 1 bar, with free energies from CODATA and the NIST-JANAF tables. Any lower form of its own formula is ignored.", "p-type limit: 1.07 eV, counted from the valence-band top into the gap. With the Fermi level there, the O vacancy (2+) costs nothing. This is in the growth that favours p-type doping most, with chemical potentials, counted from the elements at 0 K, of −8.00 eV for Lu, −3.51 eV for Sn and −1.10 eV for O, in equilibrium with O₂ gas at 1000 K and 1 bar and solid Lu₂O₃ from the Materials Project.", "In that growth, with the Fermi level at the valence-band top, the formation energies, in the order in which the donors would pin it, are −2.14 eV for the O vacancy (2+), −2.23 eV for Sn on O (6+), −0.31 eV for Sn on Lu (+), −1.48 eV for Lu on O (5+), −1.15 eV for interstitial Sn (4+), −0.30 eV for interstitial Lu (3+), −0.19 eV for Sn on O (5+, spin 1/2), 0.69 eV for Lu on O (4+, spin 1/2), 1.06 eV for Sn on O (4+), 0.39 eV for the O vacancy (+, spin 1/2), 1.62 eV for interstitial Sn (3+, spin 1/2), 2.71 eV for Lu on O (3+), 3.43 eV for Sn on O (3+, spin 1/2), 3.87 eV for interstitial Sn (2+), 5.64 eV for Sn on O (2+), 6.11 eV for O on Sn (2+, spin 1), 7.08 eV for Lu on O (2+, spin 1/2), 6.98 eV for O on Sn (+, spin 3/2), 9.56 eV for Sn on O (+, spin 1/2) and 10.10 eV for Lu on O (+). Around the O vacancy (2+), its 2 nearest Sn (at first 2.04 Å away) move about 0.15 Å outwards, and its 2 nearest Lu (at first 2.45 Å away) move about 0.25 Å outwards.", "n-type limit: 0.35 eV, counted from the conduction-band bottom into the gap. With the Fermi level there, interstitial O (2−) costs nothing. This is in the growth that favours n-type doping most, with chemical potentials, counted from the elements at 0 K, of −5.37 eV for Lu, 0.00 eV for Sn and −2.85 eV for O, in equilibrium with elemental Sn and solid Lu₂O₃ from the Materials Project.", "In that growth, with the Fermi level at the conduction-band bottom, the formation energies, in the order in which the acceptors would pin it, are −0.69 eV for interstitial O (2−), −0.96 eV for the Lu vacancy (3−), −0.17 eV for Lu on Sn (−), 0.91 eV for the Sn vacancy (4−), 0.35 eV for Sn on Lu (−), 1.84 eV for O on Lu (5−), 2.27 eV for O on Sn (6−), 2.15 eV for O on Lu (4−, spin 1/2), 3.74 eV for O on Sn (5−, spin 1/2), 2.84 eV for O on Lu (3−), 3.15 eV for the Sn vacancy (3−, spin 1/2), 5.07 eV for O on Sn (4−), 3.09 eV for the Lu vacancy (2−, spin 1/2), 7.42 eV for Lu on O (4−, spin 1/2), 7.70 eV for Sn on O (4−), 6.83 eV for O on Sn (3−, spin 1/2), 7.13 eV for Lu on O (3−), 2.58 eV for interstitial O (−, spin 1/2), 7.90 eV for Sn on O (3−, spin 1/2), 5.83 eV for O on Lu (2−, spin 1/2), 7.58 eV for Sn on O (2−), 8.00 eV for Lu on O (2−, spin 1/2), 8.34 eV for O on Sn (2−), 7.97 eV for Sn on O (−, spin 1/2), 8.57 eV for Lu on O (−), 8.77 eV for O on Lu (−) and 10.69 eV for O on Sn (−, spin 1/2). Where a defect costs more at a greater charge, by these energies it never takes that charge with the Fermi level in the gap. For a lower form of Sn on O (2−) there is only a rough estimate from PBEsol, by which it would pin the Fermi level later. Interstitial O (2−) has 4 Sn at 2.10 Å and 6 O at 2.47 Å.", "HSE06 often falls short in a gap this wide. DD-RSH-CAM, a hybrid whose exact exchange follows the crystal's screening in r²SCAN, puts the band edges 5.6 eV apart, by our DFT code and without spin–orbit coupling. In oxides that is often 0.5 eV or more too wide. With its edges in place of HSE06's, the same defects would give a p-type limit of 1.97 eV and an n-type limit of 0.67 eV. In our tests on four oxides and nitrides, published n-type limits lay within about 0.2 eV of DD-RSH-CAM's, and three p-type ones between the two hybrids'.", "O on Lu (+), O on Lu (3+), O on Lu (2+), O on Sn (4+) and O on Sn (3+) are left out, since each doesn't hold that charge here, and takes electrons from the valence band or from distant atoms. Whether a defect holds a charge was tested only in PBEsol or r²SCAN, so a state that is left out might be held with the Fermi level between r²SCAN's band edge and HSE06's. A hole or an electron in a wide orbital that is made of a band's own states is taken to move with that band's edge from r²SCAN to HSE06. The formation energies above include that change, which is 0.72 eV for the Lu vacancy (2−, spin 1/2)."]}, "run_times": {"this_property": ["Our DFT code, r²SCAN single point (22 atoms, 4×4×4 k-mesh): 11 s on 4 vCPUs (AMD EPYC).", "Our DFT code, HSE06 single point (22 atoms, 3×3×3 k-mesh): 21 s on 16 vCPUs (AMD EPYC).", "Our DFT code, r²SCAN single point with band energies (22 atoms, 4×4×4 k-mesh, bands at 4 k-points): 11 s on 4 vCPUs (AMD EPYC).", "Our DFT code, r²SCAN DFPT Γ-point phonons, permittivity and Born charges with their ground state (22 atoms, 4×4×4 k-mesh, further k-points of its own for the field's response): 65 s on 16 vCPUs (AMD EPYC).", "pydefect, finite-size charge corrections, 154 runs: 2 to 6 s each on 4 vCPUs, summing to 6.8 min.", "Our DFT code, r²SCAN DFPT permittivity and Born charges with their ground state (22 atoms, 4×4×4 k-mesh, further k-points of its own for the field's response): 29 s on 4 vCPUs (Intel Xeon 6975P-C).", "Our DFT code, RPA@r²SCAN dielectric matrix at one q-point with its ground state (22 atoms, 4 k-points, 1,140 empty bands, 150 eV screening cutoff): 30 s on 16 vCPUs (AMD EPYC).", "Our DFT code, DD-RSH-CAM single point (22 atoms, 3×3×3 k-mesh): 39 s on 16 vCPUs (AMD EPYC).", "Its runs, timed or not, include those on the perfect crystal, and any on an element, but not those behind its hull of competing phases."]}}